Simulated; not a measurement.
{"formula": "KYCu2P2", "space_group": "P-3m1", "property": "plasma frequency and Fermi velocity", "method": {"name": "r²SCAN", "program": "Our DFT code and BoltzTraP2 26.3.1", "known_error": "In our tests on 28 metals, its plasma frequencies missed the measured ones by 13% in the median and were mostly too high, most of all in the magnets Fe and FeSn, at 1.7 and 2.6 times the measured."}, "notes": ["BoltzTraP2 interpolated the bands from 516 irreducible k-points. The sums over the Fermi surface are at 300 K, without spin–orbit coupling. The plasma frequency is Drude's, unscreened. All electrons are taken to have one mean free path λ, which isn't calculated. Correlations that make electrons heavier are left out."], "caution": "Some of these results are doubtful; see the notes after them.", "structure": {"cell": {"a": 3.998, "c": 8.698}, "sites": [["K", "1a", 0, 0, 0], ["Y", "1b", 0, 0, 0.5], ["Cu", "2d", "1/3", "2/3", 0.2835], ["P", "2d", "1/3", "2/3", 0.7073]], "relaxed_in": "r²SCAN", "starting_structure": "a calculated one from the Alexandria database"}, "values": {"plasma_frequency_eV": 1.88, "rms_fermi_velocity_1e5_m_per_s": 3.83, "resistivity_times_mean_free_path_1e-16_ohm_m2": 63.7, "lowest_plasma_frequency_eV": 0.18, "highest_plasma_frequency_eV": 2.3, "resistivity_times_mean_free_path_along_best_axis_1e-16_ohm_m2": 42.8, "resistivity_times_mean_free_path_along_worst_axis_1e-16_ohm_m2": null}, "ground_state": {"method": "r²SCAN", "program": "our DFT code", "energy_above_hull_meV_per_atom": 0, "magnetic_order": "none"}, "repeats": [{"of": "a sum over the Fermi surface", "report": ["Where the record gives no value, any figure that this repeat has for it isn't a value either.", "Fermi surface at 300 K, on the structure that our DFT code relaxed, by BoltzTraP2 on VASP's bands in r²SCAN without spin–orbit coupling.", "The plasma frequency is 2.27 eV in the ab plane and 0.17 along c, with a root mean square of 1.86. The root-mean-square velocity is 3.79 × 10⁵ m/s. On its own k-mesh and at 300 K, this sum has 0.18 states per eV and atom at the Fermi level.", "With one mean free path for all electrons, the resistivity times that path is 43.4 × 10⁻¹⁶ Ω m² in the ab plane and 3400 along c, with a harmonic mean of 64.7. In a table or target, no product counts as more than 999. A larger product is only rough, and the k-mesh's noise can make it far too low.", "Each run chooses its own uniform k-mesh, which here has 5,577 points, so part of any difference from another run may be the mesh's.", "A plasma frequency under 0.2 eV may be mostly the k-mesh's noise."], "run_times": {"this_calculation": ["BoltzTraP2, band interpolation and Boltzmann transport, 3 runs (6 atoms, 3 bands): from 3 s (100 irreducible k-points) to 5 s (516 irreducible k-points) on 4 vCPUs (AMD EPYC), summing to 11 s."]}}], "notes_on_the_results": {"notes": ["The plasma frequency is 2.30 eV in the ab plane and 0.18 along c, with a root mean square of 1.88. On their own k-mesh, these sums have 0.19 states per eV and atom at the Fermi level.", "The resistivity times λ is 42.8 × 10⁻¹⁶ Ω m² in the ab plane and 3300 along c, with a harmonic mean of 63.7. A product of over 999 isn't given as a value, since it is only rough, and the k-mesh's noise can make it far too low.", "A plasma frequency under 0.2 eV may be mostly the k-mesh's noise."]}, "run_times": {"this_property": ["Our DFT code, r²SCAN single point with band energies, 2 runs (6 atoms, 450 k-points): 17 s (bands at 100 k-points) and 23 s (bands at 202 k-points) on 4 vCPUs (Intel Xeon).", "Our DFT code, r²SCAN single point with band energies, 3 runs (6 atoms, 450 k-points): from 8 s to 12 s (both of those: bands at 320 k-points) on 16 vCPUs (Intel Xeon), summing to 32 s.", "BoltzTraP2, band interpolation and Boltzmann transport, 3 runs (6 atoms, 3 bands): from 4 s (100 irreducible k-points) to 6 s (516 irreducible k-points) on 4 vCPUs (AMD EPYC), summing to 14 s.", "Together these used 12 vCPU-minutes."]}}